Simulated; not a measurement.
{"formula": "Ba4MgAu3", "space_group": "Pmm2", "property": "optical response and colour of a metal", "method": {"name": "r²SCAN", "program": "dft", "known_error": "In our tests on 21 metals, its reflectance near 633 nm missed the measured one by 4 percentage points in the median, but by 19 to 28 in copper, TiN and AuAl₂, and in an earlier test by 38 in VN."}, "notes": ["The spectrum is that of independent particles, without local fields or spin–orbit coupling. The free electrons' damping isn't calculated, but taken as 0.1 eV. The transitions between bands are smeared by 0.1 eV, and their lifetimes, which would smooth peaks and dips, are left out.", "A reflectance is a flat surface's at normal incidence, and the colour is that of its mirror reflection in daylight. They and ε are means over polarisations. The film is free-standing and has that mean ε, and the sunlight is AM1.5G. The sphere is far smaller than the wavelength, and a value for a range is a mean over photon energy.", "r²SCAN puts the filled d bands of Au too high, so any transitions from them begin too low, in a true metal by some tenths of an eV.", "The lowest plasmon is taken as the first energy at which ε₁ rises through zero with an ε₂ under 2, or under 5 if that zero is sharp. The strongest peak of energy loss can lie far higher."], "values": {"unscreened_plasma_energy_of_free_electrons_eV": 2.93, "least_unscreened_plasma_energy_over_polarisations_eV": 2.1, "polarisation_of_plasmon_and_onset": "along b", "lowest_plasmon_eV": 7.4, "interband_onset_eV": null, "reflectance_percent": {"450 nm": 39, "550 nm": 51, "633 nm": 60, "650 nm": 62}, "permittivity_at_633_nm": {"ε1": -5.8, "ε2": 6.9}, "interband_ε2": {"0.5 eV": 57, "0.75 eV": 42, "1 eV": 31, "1.25 eV": 21, "1.5 eV": 13, "2 eV": 6.6, "3 eV": 4.0, "5 eV": 4.8}, "plasmonic_quality_−ε1/ε2_at_633_nm": 0.84, "colour_CIELAB": {"L*": 77, "a*": 2, "b*": 14, "C*": 14}, "sunlight_absorbed_by_an_opaque_piece_percent": 41, "daylight_through_a_10_nm_film_percent": 54, "width_of_hyperbolic_range_eV": 0.0, "absorption_of_a_small_sphere_in_water_um2_per_um3": {"400 to 700 nm": 43, "700 to 1350 nm": 7.2}, "mean_interband_ε2_from_800_to_2500_nm": 31}, "structure": {"cell": {"a": 4.634, "b": 4.89, "c": 12.742}, "sites": [["Ba", "1a", 0, 0, 0], ["Ba", "1b", 0, 0.5, 0.2528], ["Ba", "1c", 0.5, 0, 0.4704], ["Ba", "1d", 0.5, 0.5, 0.7747], ["Mg", "1a", 0, 0, 0.6788], ["Au", "1b", 0, 0.5, 0.5685], ["Au", "1c", 0.5, 0, 0.2015], ["Au", "1d", 0.5, 0.5, 0.0509]], "relaxed_in": "r²SCAN", "starting_structure": "a calculated one from the Alexandria database"}, "ground_state": {"method": "r²SCAN", "program": "dft", "energy_above_hull_meV_per_atom": 46, "magnetic_order": "none"}, "notes_on_the_results": {"notes": ["The free electrons' plasma energy is 2.93 eV (3.0 along a, 3.5 along b and 2.1 along c). The plasmon is given for light polarised along b, where the crystal conducts best. That polarisation's ε₁ first rises through zero at 3.80 eV, but with an ε₂ of 3.5 that is too damped to count as a plasmon. With such a loss a zero counts only if its width is under a fifth of its energy, and this one's width is 1.49 eV. The lowest zero that is sharp, or has little loss, is the plasmon at 7.40 eV. By axis, the lowest plasmons are: 7.58 eV (a zero at 3.09 eV is too damped) along a, 7.40 eV (a zero at 3.80 eV is too damped) along b and 7.32 eV (a zero at 0.44 eV is too damped) along c.", "Up to 8 eV, the mean ε₂ of the transitions between bands has a local peak of 5.1 at 5.1 eV. For light polarised along b, the ε₂ of the transitions between bands is already over 1 at 0.3 eV, the lowest energy that is looked at, so no onset is given. A clear window, in which it stays under 1 just above the plasmon, is looked for only where the plasmon lies under 5 eV.", "At 633 nm, depending on the polarisation, it reflects 64% along a, 60% along b and 56% along c, a contrast of 8 points.", "Between 0.5 and 5 eV, a small sphere of it in water absorbs with its most prominent peak at 2.57 eV, where its cross-section for each volume is 54 μm² per μm³ and ε is −2.4 + 3.5i for the polarisation that absorbs most. By 5 eV that cross-section has risen further, to 67. The sphere's plasmon needs ε₁ near −3.5 and a small ε₂.", "From 2.95 eV to 3.80 eV, ε₁ is negative for one polarisation and positive for another, and that is the widest of several such stretches. But to count as hyperbolic it has to be larger in size than ε₂ in both, and no such range is 0.05 eV wide. Within that stretch it comes nearest at 3.27 eV, where ε is 0.69 + 2.4i along a, −1.3 + 4.6i along b and 0.40 + 6.1i along c."]}, "run_times": {"this_property": ["r²SCAN single point with independent-particle optics (8 atoms, 200 k-points, 152 bands, k·p interpolation between the k-points): 1.8 min on 4 vCPUs (AMD EPYC)."]}}